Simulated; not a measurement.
{"formula": "Ti5CrMn4", "space_group": "P4/mmm", "property": "electric field gradients and quadrupole couplings", "method": {"name": "r²SCAN", "program": "dft", "known_error": "In our tests on 74 crystals, none a known magnet or with a U, 83 quadrupole couplings lay typically 10% from the measured ones, but small ones can be far off, and in four salts with nearly degenerate d orbitals Fe's Mössbauer splittings were mostly 1.6 to 3 times too large."}, "notes": ["The gradients are for atoms at rest. Vzz is the tensor's principal value of largest size. A coupling is the size of eQVzz/h, for the isotope's tabulated quadrupole moment Q (Stone, IAEA, INDC(NDS)-0833, 2021). A site's number counts its element's sites in the structure's order.", "The remaining notes are on the crystal's structure and ground state.", "r²SCAN puts the magnetic metals Cr, Fe and Co too low in energy beside many of their compounds, so one that has been made can seem unstable, most of all where that element is among its competing phases.", "r²SCAN can give a metal moments that are too large, or that the real one lacks, and can choose the wrong order."], "caution": "Some of these results are doubtful; see the notes after them.", "values": {"sites": {"Ti1": {"Vzz_1e21_V_per_m2": 0.61, "asymmetry": 0.13, "isotope": "49Ti", "quadrupole_coupling_size_MHz": 3.62, "highest_NQR_line_MHz": 0.775}, "Ti2": {"Vzz_1e21_V_per_m2": -0.33, "asymmetry": 0.65, "isotope": "49Ti", "quadrupole_coupling_size_MHz": 1.99, "highest_NQR_line_MHz": 0.407}, "Ti3": {"Vzz_1e21_V_per_m2": 0.9, "asymmetry": 0.82, "isotope": "49Ti", "quadrupole_coupling_size_MHz": 5.37, "highest_NQR_line_MHz": 1.07}, "Cr": {"Vzz_1e21_V_per_m2": 2.11, "asymmetry": 0.0, "isotope": "53Cr", "quadrupole_coupling_size_MHz": 7.64, "highest_NQR_line_MHz": 3.82}, "Mn1": {"Vzz_1e21_V_per_m2": -0.53, "asymmetry": 0.0, "Vzz_axis": "along c", "isotope": "55Mn", "quadrupole_coupling_size_MHz": 4.26, "highest_NQR_line_MHz": 1.28}, "Mn2": {"Vzz_1e21_V_per_m2": 0.99, "asymmetry": 0.0, "Vzz_axis": "along c", "isotope": "55Mn", "quadrupole_coupling_size_MHz": 7.91, "highest_NQR_line_MHz": 2.37}}}, "structure": {"cell": {"a": 3.028, "c": 15.283}, "sites": [["Ti", "1a", 0, 0, 0], ["Ti", "2g", 0, 0, 0.2013], ["Ti", "2g", 0, 0, 0.3878], ["Cr", "1d", 0.5, 0.5, 0.5], ["Mn", "2h", 0.5, 0.5, 0.0984], ["Mn", "2h", 0.5, 0.5, 0.2982]], "relaxed_in": "r²SCAN", "starting_structure": "a calculated one from the Alexandria database"}, "ground_state": {"method": "r²SCAN", "program": "dft", "energy_above_hull_meV_per_atom": 13, "magnetic_order": "ferrimagnetic"}, "notes_on_the_results": {"notes": ["At Mn1, a coarser mesh of k-points changes the gradient by 6%.", "By Löwdin's projections, Mn1's d orbitals hold 5.90 electrons, and dxy + dx²−y² − (dxz + dyz)/2 − dz² is 0.00, with z along the axis of Vzz; Mn2's d orbitals hold 6.03 electrons, and dxy + dx²−y² − (dxz + dyz)/2 − dz² is +0.01, with z along the axis of Vzz. These counts move charge from anions to cations, so they compare only between sites with like neighbours, and to about 0.03 electron. A positive imbalance makes Vzz more positive, but uneven p orbitals, which aren't counted, often outweigh it.", "At Ti1, Ti2, Ti3 and Cr, a coarser mesh of k-points may change the gradient by up to a quarter, or by 0.04 × 10²¹ V/m² where it is small.", "The gradients are those of the magnetic state, whose order, uneven filling of the orbitals or slight distortion can give a site a gradient or an asymmetry that the structure's symmetry forbids. Where it makes a site's atoms differ, the largest is given. Vzz runs from −0.53 to −0.28 at Mn1, from +0.70 to +0.99 at Mn2 and from +1.75 to +2.11 at Cr. An NQR line leaves out the hyperfine field of that order, which would split it.", "Where the asymmetry is near 1, Vzz's sign and axis say little."]}, "run_times": {"this_property": ["r²SCAN single point with electric field gradients, 2 runs (20 atoms, spin-polarised): 7.9 min (324 k-points) and 36 min (726 k-points) on 4 vCPUs (Intel Xeon).", "r²SCAN single point (20 atoms, 324 k-points, spin-polarised): 10 min on 4 vCPUs (Intel Xeon).", "Together these used 3.6 vCPU-hours."]}}